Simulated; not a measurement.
{"formula": "LiTa3O8", "space_group": "C2/c", "property": "Seebeck coefficient against doping and temperature", "of": {"carriers": "holes"}, "method": {"name": "Boltzmann equation at a constant relaxation time, on HSE06's bands with spin–orbit coupling, as our own script fitted them to its levels and r²SCAN's", "program": "The DFT code and BoltzTraP2 26.3.1", "known_error": "In our only tests with gaps over 1 eV in r²SCAN, on three oxides and TiCoSb, whose gaps reach 2.2 eV, it fell short of all 14 measured coefficients, typically by a third."}, "notes": ["BoltzTraP2 interpolated the bands from 161 k-points that symmetry leaves distinct, and misses further points near the edges by about 2 meV.", "Each mass is that of one parabolic band with as many holes and the same conductivity or Seebeck coefficient.", "The values without an axis are for grains of all orientations side by side. In so low a symmetry the axes are the conductivity's principal ones, which are found anew at each doping and temperature.", "While one sign of carrier conducts, the coefficient depends on how the relaxation time changes with energy, and not on its length. The second set of values has scattering in proportion to the density of states, which in doped crystals missed measurements by more, nearly always falling short, and sometimes had the wrong sign.", "Doping only moves the Fermi level in the static crystal's bands, which is crude at 10²¹ per cm³. Phonon drag and polarons are left out, and whether the crystal can be so doped or so heated isn't calculated.", "The remaining notes are on the crystal's structure and ground state.", "In a wide-gap oxide of Ti, V, Nb, Ta, Mo or W, the gap in r²SCAN is typically 0 to 15% below the measured edge of absorption, by our tests."], "caution": "Some of these results are doubtful; see the notes after them.", "values": {"net_doping_per_cm3": [1e+18, 1e+19, 1e+20, 1e+21], "seebeck_coefficient_microvolt_per_K": {"300 K": [618, 421, 229, 86], "600 K": [728, 530, 334, 156], "900 K": [790, 592, 394, 205]}, "seebeck_coefficient_with_scattering_by_density_of_states_microvolt_per_K": {"300 K": [561, 362, 168, 2], "600 K": [652, 453, 256, 71], "900 K": [714, 516, 318, 126]}, "seebeck_coefficient_by_axis_microvolt_per_K": {"best conducting": {"300 K": [602, 404, 210, 60], "600 K": [705, 507, 311, 136], "900 K": [772, 574, 376, 190]}, "second": {"300 K": [648, 451, 261, 122], "600 K": [763, 565, 368, 184], "900 K": [812, 614, 416, 221]}, "third": {"300 K": [667, 469, 276, 108], "600 K": [754, 556, 358, 168], "900 K": [808, 610, 412, 219]}}, "conductivity_over_relaxation_time_1e18_per_ohm_m_s": {"300 K": [0.014, 0.13, 1.3, 8.4], "600 K": [0.0078, 0.077, 0.75, 5.9], "900 K": [0.0049, 0.049, 0.48, 4.2]}, "conductivity_over_relaxation_time_by_axis_1e18_per_ohm_m_s": {"best conducting": {"300 K": [0.028, 0.28, 2.6, 14], "600 K": [0.014, 0.14, 1.3, 9.2], "900 K": [0.0078, 0.078, 0.76, 6.3]}, "second": {"300 K": [0.0081, 0.081, 0.8, 7.3], "600 K": [0.0063, 0.062, 0.62, 5.5], "900 K": [0.0045, 0.045, 0.45, 4.1]}, "third": {"300 K": [0.0043, 0.043, 0.44, 4.4], "600 K": [0.0034, 0.034, 0.34, 2.9], "900 K": [0.0024, 0.024, 0.23, 2.1]}}, "fermi_level_below_the_valence_band_top_eV": {"300 K": [-0.13, -0.07, 0.0, 0.09], "600 K": [-0.33, -0.21, -0.09, 0.05], "900 K": [-0.56, -0.38, -0.2, -0.01]}, "conductivity_mass_in_electron_masses": {"300 K": [2.1, 2.1, 2.2, 3.3], "600 K": [3.6, 3.6, 3.7, 4.8], "900 K": [5.7, 5.8, 5.8, 6.7]}, "seebeck_mass_in_electron_masses": {"300 K": [2.6, 2.6, 2.6, 3.0], "600 K": [3.1, 3.1, 3.1, 3.2], "900 K": [3.3, 3.3, 3.3, 3.3]}, "highest_power_factor_over_relaxation_time_1e10_W_per_m_K2_s": {"300 K": 7.7, "600 K": 15, "900 K": 18}, "doping_at_that_power_factor_per_cm3": {"300 K": 3e+20, "600 K": 8e+20, "900 K": 1e+21}, "seebeck_coefficient_at_that_power_factor_microvolt_per_K": {"300 K": 153, "600 K": 175, "900 K": 205}, "gap_of_these_bands_eV": 4.96}, "structure": {"cell": {"a": 9.429, "b": 11.564, "c": 5.044, "beta": 90.94}, "sites": [["Li", "4e", 0, 0.1572, 0.25], ["Ta", "4e", 0, 0.6692, 0.25], ["Ta", "8f", 0.2406, 0.0868, 0.7463], ["O", "8f", 0.1167, 0.197, 0.6048], ["O", "8f", 0.1165, 0.3219, 0.0754], ["O", "8f", 0.1325, 0.4366, 0.5818], ["O", "8f", 0.1461, 0.0491, 0.064]], "relaxed_in": "r²SCAN", "starting_structure": "a calculated one from the Materials Project"}, "ground_state": {"method": "r²SCAN", "program": "dft", "energy_above_hull_meV_per_atom": 0, "magnetic_order": "none"}, "notes_on_the_results": {"notes": ["The bands are r²SCAN's, corrected by a fit to HSE06's own levels at 39 k-points. Near the edges the fit misses a point that is left out of it by about 4 meV, on average.", "The bands have a gap of 4.96 eV, against a gap of 3.91 eV in r²SCAN with spin–orbit coupling.", "Within 0.3 eV of their top, the valence bands have maxima at Γ (one valley), at a point near k = (0.54, 0, 0.08) (2 valleys, 0.08 eV lower), at Γ (one valley, 0.11 eV lower), at a point near k = (0.06, 0.98, −0.18) (2 valleys, 0.19 eV lower) and further off at other points. Here k is in the reciprocal axes of the conventional cell. Valleys with a barrier of under 15 meV between them count as one.", "The highest power factor is sought among the dopings of 10¹⁷ to 10²¹ per cm³ that give the coefficient the carriers' own sign, and leave the Fermi level within 0.5 eV of the gap. At 900 K it is still rising at one of those limits.", "The remaining notes are on the crystal's structure and ground state.", "Learned potentials relaxed some other structures of this formula and put them higher, and DFT didn't calculate them, so one may still be lower."]}, "run_times": {"this_property": ["r²SCAN+SOC single point with band energies, 6 runs (24 atoms, 36 k-points): from 40 s (bands at 5 k-points) to 2.6 min (bands at 70 k-points) on 16 vCPUs, summing to 9.4 min.", "Gaussian-process model of a hybrid's correction to the bands, 3 runs: 2 s each on 4 vCPUs, summing to 6 s.", "HSE06+SOC single point with band energies, 3 runs (24 atoms, 16 k-points, light settings): from 10 min (bands at 9 k-points) to 14 min (bands at 12 k-points) on 32 vCPUs (AMD EPYC), summing to 35 min.", "BoltzTraP2, band interpolation and Boltzmann transport (24 atoms, 20 bands, 161 irreducible k-points): 6 s on 4 vCPUs (AMD EPYC).", "BoltzTraP2, band interpolation and search for valleys (24 atoms, 20 bands, 161 irreducible k-points): 3 s on 4 vCPUs (AMD EPYC).", "Together these used 21 vCPU-hours."]}}